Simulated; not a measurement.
{"formula": "Pt3BBi", "space_group": "C2/m", "property": "optical response and colour of a metal", "method": {"name": "r²SCAN", "program": "dft", "known_error": "In our tests on 21 metals, its reflectance near 633 nm missed the measured one by 4 percentage points in the median, but by 19 to 28 in copper, TiN and AuAl₂, and in an earlier test by 38 in VN."}, "notes": ["The spectrum is that of independent particles, without local fields or spin–orbit coupling. The free electrons' damping isn't calculated, but taken as 0.1 eV. The transitions between bands are smeared by 0.1 eV, and their lifetimes, which would smooth peaks and dips, are left out.", "A reflectance is a flat surface's at normal incidence, and the colour is that of its mirror reflection in daylight. They and ε are means over polarisations. The film is free-standing and has that mean ε, and the sunlight is AM1.5G. The sphere is far smaller than the wavelength, and a value for a range is a mean over photon energy.", "The lowest plasmon is taken as the first energy at which ε₁ rises through zero with an ε₂ under 2, or under 5 if that zero is sharp. The strongest peak of energy loss can lie far higher. Over 8 eV ε₁ often grazes zero, so the plasmon can be many eV wide, and another zero could have counted. Its energy hasn't been tested against measurement."], "structure": {"cell": {"a": 10.67, "b": 5.679, "c": 6.003, "beta": 115.91}, "sites": [["Pt", "4i", 0.0584, 0, 0.2552], ["Pt", "8j", 0.1891, 0.2473, 0.7452], ["B", "4i", 0.1601, 0, 0.0045], ["Bi", "4i", 0.421, 0, 0.7084]], "relaxed_in": "r²SCAN", "starting_structure": "a calculated one from the Alexandria database"}, "values": {"unscreened_plasma_energy_of_free_electrons_eV": 4.33, "least_unscreened_plasma_energy_over_polarisations_eV": 4.0, "polarisation_of_plasmon_and_onset": "in the direction in which the crystal conducts best", "lowest_plasmon_eV": 17.08, "interband_onset_eV": null, "reflectance_percent": {"450 nm": 55, "550 nm": 59, "633 nm": 59, "650 nm": 59}, "permittivity_at_633_nm": {"ε1": 0.29, "ε2": 25}, "interband_ε2": {"0.5 eV": 70, "0.75 eV": 53, "1 eV": 44, "1.25 eV": 33, "1.5 eV": 27, "2 eV": 25, "3 eV": 14, "5 eV": 9.2}, "colour_CIELAB": {"L*": 81, "a*": -1, "b*": 4, "C*": 4}, "sunlight_absorbed_by_an_opaque_piece_percent": 38, "daylight_through_a_10_nm_film_percent": 19, "width_of_hyperbolic_range_eV": 0.0, "absorption_of_a_small_sphere_in_water_um2_per_um3": {"400 to 700 nm": 14, "700 to 1350 nm": 4.4}, "mean_interband_ε2_from_800_to_2500_nm": 44}, "ground_state": {"method": "r²SCAN", "program": "dft", "energy_above_hull_meV_per_atom": 74, "magnetic_order": "none"}, "notes_on_the_results": {"notes": ["The free electrons' plasma energy is 4.33 eV (4.8 at 47° from c, 4.2 at 21° from a and 4.0 along b). The plasmon is given for light polarised in the direction in which the crystal conducts best. That polarisation's ε₁ first rises through zero at 3.67 eV, but with an ε₂ of 9.3 that is too damped to count as a plasmon. The lowest zero that is sharp, or has little loss, is the plasmon at 17.08 eV.", "For light polarised in the direction in which the crystal conducts best, the ε₂ of the transitions between bands is already over 1 at 0.3 eV, the lowest energy that is looked at, so no onset is given. A clear window, in which it stays under 1 just above the plasmon, is looked for only where the plasmon lies under 5 eV.", "At 633 nm, by axis, ε is −8.5 + 21i perpendicular to the ab plane, −1.1 + 26i along a and 10 + 28i along b. Depending on the polarisation, the reflectance runs from 55 to 63%, a contrast of 8 points.", "The absorption of a small sphere of it in water has no strong, clear peak between 0.5 and 5 eV, but rises to 53 μm² per μm³ by 5 eV. The sphere's plasmon needs ε₁ near −3.5 and a small ε₂.", "From 3.42 eV to 6.41 eV, ε₁ is negative for one polarisation and positive for another, and that is the widest of several such stretches. But to count as hyperbolic it has to be larger in size than ε₂ in both, and no such range is 0.05 eV wide. Within that stretch it comes nearest at 4.44 eV, where ε is −2.1 + 11i at 8° from a and 1.6 + 8.3i nearly perpendicular to the ab plane."]}, "run_times": {"this_property": ["r²SCAN single point with independent-particle optics (10 atoms, 384 k-points, 192-point k-mesh for the optics, 155 bands, k·p interpolation between the k-points): 52 s on 16 vCPUs (AMD EPYC)."]}}